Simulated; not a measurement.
{"formula": "Tl3BeCl5", "space_group": "I4/mcm", "property": "band gap", "method": {"name": "HSE06, without phonons or spin–orbit coupling, but for the values that name the coupling", "program": "dft", "known_error": "In our tests on ten halides of Tl or Pb, HSE06 without spin–orbit coupling missed the measured gap by 0.3 eV on average, either way."}, "notes": ["The change that spin–orbit coupling makes to the gap is from HSE06 made self-consistent with it.", "In our tests on five halides of Tl or Pb, HSE06's gap with the coupling was 0.4 to 1.0 eV narrower than the measured one.", "Coordinates of k are in the reciprocal axes of the conventional cell."], "structure": {"cell": {"a": 8.385, "c": 13.364}, "sites": [["Tl", "4a", 0, 0, 0.25], ["Tl", "8h", 0.1619, 0.6619, 0], ["Be", "4b", 0, 0.5, 0.25], ["Cl", "4c", 0, 0, 0], ["Cl", "16l", 0.1387, 0.6387, 0.3386]], "relaxed_in": "r²SCAN+rVV10", "starting_structure": "a calculated one from the Alexandria database"}, "values": {"band_gap_eV": 4.45, "gap_type": "indirect", "valence_top_at": "zone-boundary point k = (0, 0, 1)", "conduction_bottom_at": "zone-boundary point k = (0.5, 0.5, 0)", "least_direct_gap_eV": 4.52, "least_direct_gap_at": "zone-boundary point k = (0.5, 0.5, 0)", "band_gap_with_spin_orbit_eV": 4.17, "least_direct_gap_with_spin_orbit_eV": 4.26}, "ground_state": {"method": "r²SCAN+rVV10", "program": "dft", "energy_above_hull_meV_per_atom": 0, "band_gap_eV": 3.9, "band_gap_with_spin_orbit_eV": 3.6, "magnetic_order": "none"}, "run_times": {"this_property": ["HSE06 single point with band energies (18 atoms, 16 k-points, bands at 4 k-points): 15 s on 16 vCPUs (AMD EPYC).", "HSE06 single point (18 atoms, 2×2×2 k-mesh): 10 s on 16 vCPUs (Intel Xeon).", "HSE06+SOC single point (18 atoms, 2×2×2 k-mesh): 26 s on 16 vCPUs (AMD EPYC).", "Together these used 14 vCPU-minutes."]}}